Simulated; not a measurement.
{"formula": "SrCa7Mn5Ti3O23", "space_group": "P1", "property": "band gap", "method": {"name": "HSE06, without phonons or spin–orbit coupling", "program": "dft", "known_error": "In our tests HSE06 and r²SCAN disagreed on which magnets are half-metals, as on Co₂MnSi and Co₂FeSi, and we have no test of one spin's gap against measurement."}, "notes": ["HSE06 exaggerates a metal's splitting of the spins, and can make a half-metal of one that really has no such gap, or no moments.", "The calculation keeps the crystal's symmetry, so it could miss a gap that needs orbitals or charges to order, or atoms to pair.", "The remaining notes are on the crystal's structure and ground state.", "r²SCAN+U can choose the wrong magnetic order, or give one to a crystal that really has none."], "caution": "The crystal's structure or ground state is in some doubt; see the notes after the results.", "values": {"band_gap_eV": 0.0, "gap_of_one_spin_eV": 3.78, "sizes_of_the_largest_moments_within_atomic_spheres_μB": {"Mn": 3.23}}, "structure": {"cell": {"a": 7.578, "b": 7.592, "c": 7.61, "alpha": 89.83, "beta": 89.72, "gamma": 89.86}, "sites": [["Sr", "1a", -0.001, -0.0003, -0.0017], ["Ca", "1a", 0.4656, 0.5137, 0.9773], ["Ca", "1a", 0.4813, 0.5232, 0.4822], ["Ca", "1a", 0.5092, 0.0003, 0.0079], ["Ca", "1a", 0.5082, 0.9954, 0.5294], ["Ca", "1a", 0.9653, 0.5141, 0.9662], ["Ca", "1a", 0.966, 0.5082, 0.4939], ["Ca", "1a", 0.9903, 0.9865, 0.5162], ["Mn", "1a", 0.2347, 0.2592, 0.7488], ["Mn", "1a", 0.2392, 0.7535, 0.7424], ["Mn", "1a", 0.2397, 0.7556, 0.2515], ["Mn", "1a", 0.7329, 0.2579, 0.7485], ["Mn", "1a", 0.7342, 0.7541, 0.7491], ["Ti", "1a", 0.2299, 0.265, 0.231], ["Ti", "1a", 0.7363, 0.2563, 0.2547], ["Ti", "1a", 0.7391, 0.7532, 0.2468], ["O", "1a", 0.1918, 0.302, 0.0064], ["O", "1a", 0.2028, 0.0104, 0.7423], ["O", "1a", 0.2056, 0.719, 0.9987], ["O", "1a", 0.2099, 0.5049, 0.3067], ["O", "1a", 0.2748, 0.0077, 0.2212], ["O", "1a", 0.2814, 0.7886, 0.4953], ["O", "1a", 0.2798, 0.5036, 0.7111], ["O", "1a", 0.4818, 0.2967, 0.2363], ["O", "1a", 0.4824, 0.2159, 0.7787], ["O", "1a", 0.4863, 0.7902, 0.7843], ["O", "1a", 0.4864, 0.7136, 0.216], ["O", "1a", 0.6962, 0.2886, 0.5071], ["O", "1a", 0.6977, 0.0052, 0.2736], ["O", "1a", 0.7047, 0.506, 0.7849], ["O", "1a", 0.7061, 0.7306, 0.5036], ["O", "1a", 0.761, 0.2313, 0.0017], ["O", "1a", 0.7633, 0.7788, 0.9962], ["O", "1a", 0.7631, 0.0062, 0.7186], ["O", "1a", 0.7861, 0.5047, 0.2308], ["O", "1a", 0.985, 0.2935, 0.713], ["O", "1a", 0.9871, 0.7221, 0.7159], ["O", "1a", 0.9925, 0.791, 0.2814], ["O", "1a", 0.9946, 0.2182, 0.3108]], "relaxed_in": "r²SCAN+U (U = 1.7 eV on Mn and 1.4 eV on Ti)", "starting_structure": "a calculated one from the Alexandria database"}, "ground_state": {"method": "r²SCAN+U", "program": "dft", "energy_above_hull_meV_per_atom": 40, "band_gap_eV": 0.0, "magnetic_order": "ferromagnetic"}, "notes_on_the_results": {"notes": ["It is a half-metal in HSE06: the minority spin has a gap of 3.78 eV, with the Fermi level about 2.0 eV above the gap's lower edge.", "In r²SCAN+U it is a half-metal too.", "The remaining notes are on the crystal's structure and ground state.", "The ground state's Fermi level lies about 0.8 eV above a gap of about 0.4 eV, with 1 electron between them for every 39 atoms.", "The crystal comes out as a metal with its U, which suits insulators: a U favours moments, and an order of charges or orbitals that would open a gap can be missed."]}, "run_times": {"this_property": ["HSE06 single point with band energies, 2 runs (39 atoms, 36 k-points, bands at 4 k-points, spin-polarised): 2.8 to 6.0 min each on 32 vCPUs (AMD EPYC).", "PBEsol+U single point, 6 runs (39 atoms, 8 k-points, spin-polarised): 28 to 36 s each on 4 vCPUs, summing to 3.4 min.", "PBEsol+U search for the lowest filling of the orbitals (39 atoms, 8 k-points, spin-polarised, light settings): 69 s on 4 vCPUs (AMD EPYC).", "Together these used 5.0 vCPU-hours."]}}